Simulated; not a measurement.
{"formula": "Eu2NH", "space_group": "R-3m", "property": "orbital make-up of the electronic states", "method": {"name": "r²SCAN, with Löwdin's projections of the states", "program": "our DFT code", "known_error": "In our tests on 61 crystals, our DFT code and VASP agreed within 0.05 eV on a centre and 1 point on a share nine times in ten, but another choice of orbitals often changes a share by 10 to 60% of itself, and typically moves a centre by 0.1 eV, or by 0.3 for an early metal's d and 0.7 for a metal's p."}, "notes": ["Our DFT code projects the states on free atoms' orbitals, made orthogonal by Löwdin's method, and our own script averages over energy, so counts and shares are approximate.", "A shell's centre is the mean energy of the middle 80% of its filled states, over all its element's atoms, and its marks are the means around their 10% and 90% points. Its count includes its share of the bonds, so a formally empty shell has one too.", "What a shell has below the lowest energy that is counted, as in the 2s bands of N, O and F, is left out, so its count can be short.", "Energies are from the Fermi level, and states are counted down to −12 eV. A shell may have gaps between its marks, so its centre is a mean and needn't be a level. Weight in a distant band can pull a mark far out, and the centre too.", "Densities of states are of both spins, and are converged to about 5%, except beside narrow peaks and in dips. Those at the Fermi level are averaged over about 0.1 eV, so beside a steep edge they take in its tail.", "The rest of the states lies in shells that aren't named, such as most elements' outer s, or in no orbital, as between the atoms. Most metals' empty p shells aren't projected on, so their neighbours' counts and shares take in part of that weight.", "The d shell of Eu is wide enough to take in part of the neighbours' states, so its weight in the filled states and at the Fermi level can be too high.", "These states are calculated without spin–orbit coupling, which would split Eu 4f.", "The remaining notes are on the crystal's structure and ground state.", "r²SCAN can make the volume of a compound of divalent Eu 5% too small.", "r²SCAN can choose the wrong magnetic order in a metal."], "caution": "The crystal's structure or ground state is in some doubt; see the notes after the results.", "values": {"filled_shells": {"Eu 5d": {"electrons_per_atom": 1.3, "centre_eV": -2.65, "lower_mark_eV": -4.8, "upper_mark_eV": -0.4}, "Eu 4f": {"electrons_per_atom": 6.7, "centre_eV": -0.36, "lower_mark_eV": -0.5, "upper_mark_eV": -0.2}, "N 2p": {"electrons_per_atom": 4.0, "centre_eV": -2.56, "lower_mark_eV": -3.2, "upper_mark_eV": -2.2}, "H 1s": {"electrons_per_atom": 1.2, "centre_eV": -4.61, "lower_mark_eV": -5.3, "upper_mark_eV": -2.8}}, "states_at_the_fermi_level_per_eV_per_atom": 0.81, "mean_states_per_eV_per_atom_in_ranges_from_the_fermi_level": {"−1.5 to 0 eV": 2.33, "−0.3 to 0 eV": 4.09, "0 to 0.3 eV": 0.32, "0 to 1.5 eV": 0.42}, "shares_at_the_fermi_level_percent": {"Eu 4f": 84, "Eu 5d": 10, "N 2p": 5, "the rest": 1}, "states_at_the_fermi_level_per_eV_per_atom_of_its_element": {"Eu 5d": 0.17, "Eu 4f": 1.35, "N 2p": 0.16, "H 1s": 0.012}}, "structure": {"cell": {"a": 3.622, "c": 18.236}, "sites": [["Eu", "6c", 0, 0, 0.2578], ["N", "3a", 0, 0, 0], ["H", "3b", 0, 0, 0.5]], "relaxed_in": "r²SCAN", "starting_structure": "a calculated one, made by putting other elements into a structure from the Materials Project or the Crystallography Open Database and relaxing it with the learned potential PET-OMat"}, "ground_state": {"method": "r²SCAN", "program": "our DFT code", "energy_above_hull_meV_per_atom": 0, "magnetic_order": "ferromagnetic"}, "notes_on_the_results": {"notes": ["Within 1.5 eV of the Fermi level the density of states, per eV and atom and averaged over about 0.1 eV, is highest (8.37) at −0.40 eV. It stays above half of that from −0.58 to −0.18 eV. Unaveraged, it is under 0.002, as in a gap or a very light band, from about −1.92 to −0.87 eV.", "The remaining notes are on the crystal's structure and ground state.", "r²SCAN puts europium's filled 4f states too high, which often closes a gap, and then makes its magnetic order unreliable. In that functional the crystal's electrons nearly fill whole bands, so the real one may well be a semiconductor."]}, "run_times": {"this_property": ["Our DFT code, r²SCAN single point with density of states (4 atoms, 11×11×11 k-mesh, 21×21×21 k-mesh for the density of states, spin-polarised): 37 s on 16 vCPUs (Intel Xeon)."]}}